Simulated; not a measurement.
{"material": "amorphous SiO₂/largely crystalline HfO₂ with an oxide layer of 75% Ca and 25% Sc", "family": "dipole layers between amorphous silica and largely crystalline hafnia", "design": {"dopant": "Ca", "codopant": "Sc", "share": 25}, "added_cations_1e14_per_cm2": {"Ca": 5.44, "Sc": 1.81}, "method": "Learned potentials made this structure. NEP89 quenched the two films, and PET-MAD relaxed them, and then, with every mass set to 25 u, melted the middle of the stack at 5000 K, held it at 3200 K for 4.5 ps, cooled it to 1400 K in 9 ps and then to 100 K, and relaxed it. r²SCAN at 500 eV (PAW, Γ point, dipole correction) then relaxed it for up to 12 steps, towards 0.12 eV/Å. Atoms tagged 0 stayed where the potentials put them, and those tagged 2 moved as one body. The undoped stacks' and crystalline oxides' values were calculated beforehand in the DFT code, with the same PAW files. A threshold shift is the vacuum step of a blank, which is the same stack with a layer of HfO₂, less this stack's.", "check_against_measurements": "This method missed its check: for six elements, differences between mean shifts were 0.32 V off, where 0.25 was allowed and predicting no change gives 0.44. That supports a large change's direction, and not its size. The other quantities are unchecked. No measured shift was compared for Ca. Measured with Sc alone, in other stacks: −0.05 V for a whole film of its oxide, with fixed charge taken out (Adachi et al., ECS Transactions 11(4), 157, 2007).", "limits": "There is no silicon channel, gate metal or fixed charge, and the layer was put at the interface by hand. The potentials have no explicit long-range electrostatics. PET-MAD's energies favour large dipoles more than r²SCAN's do, so it probably exaggerates differences between layers. The slab's free faces can set its gap. The melt's height is fixed by an assumed volume for each oxide, which the added thickness mostly repeats.", "note": "This is one small glass. Its step scatters from glass to glass by 0.6 to 1.2 V, depending on the layer, so only the mean of many is a prediction. A state's shares are as the DFT code divides it among the atoms, and another division would give other shares.", "zero_of_the_shifts": "The blank only adds HfO₂ to HfO₂, which should shift nothing, yet its vacuum step lies 0.26 ± 0.05 V from that of the stack with no layer, for an unknown cause. So the zero of these shifts is unsure by about that much, and those from the blank were mostly more negative than the measured ones.", "threshold_shift_of_all_cells_V": {"mean": -0.64, "standard_error": 0.078, "cells": 128, "mean_from_the_stack_with_no_layer": -0.376}, "r2SCAN": {"vacuum_step_hafnia_less_silica_eV": -0.651, "slab_gap_eV": 4.09, "highest_filled_state_shares": {"O": 0.94, "Si": 0.0, "Hf": 0.02, "Ca": 0.04, "Sc": 0.0}, "lowest_empty_state_shares": {"O": 0.57, "Si": 0.05, "Hf": 0.26, "Ca": 0.1, "Sc": 0.03}, "threshold_shift_V": -1.025, "largest_force_left_eV_per_angstrom": 0.411, "dopants": {"Ca": {"effective_coordination_number": 4.73, "oxygen_bond_angstrom": 2.342, "share_of_its_oxygens_on_Si": 0.41, "share_of_its_oxygens_on_Hf": 0.64}, "Sc": {"effective_coordination_number": 4.13, "oxygen_bond_angstrom": 2.019, "share_of_its_oxygens_on_Si": 0.22, "share_of_its_oxygens_on_Hf": 0.78}}, "Si_O_Si_bridges": 42, "oxygens_on_one_Si": 12, "O_O_bonds": 0}, "structure_from_the_learned_potentials": {"cell_angstrom": [10.5, 10.5, 29.0], "elements": "O O O O Si O O Si Si Si O O Si O O O O Si Si O O O O O Si Si O Si O O O O O Si Si Si O Si Si Si Si O O O O O O Si O O O O O O O O O O Si Si Si O O Si O O Si O O O Si O O O Hf O O Hf O O O Hf O O Hf O Hf Hf O O O O Hf Hf Hf O O O Hf Hf O O O O O O O Hf Hf Hf Hf O O Hf Hf O O O O Hf O O Hf Hf O Hf O Hf O O O Hf O O O O O O Hf O O O O O Ca Ca Ca Sc O O Ca Ca Sc O O O O O O Ca O", "tags": "01001011111001110110111010011010100000000111001001101010000100000110111021211212122221222112111221122222221111111222111112112112121212122222121111111111111111111", "positions_angstrom": [[6.782, 2.084, 7.649], [6.681, 8.275, 10.201], [2.41, 1.189, 8.446], [6.141, 0.869, 5.409], [2.687, 8.876, 11.05], [6.708, 7.78, 6.677], [8.203, 1.259, 17.491], [10.157, 2.461, 10.919], [9.84, 5.213, 9.877], [8.955, 0.074, 16.576], [2.076, 4.98, 12.859], [4.824, 8.987, 5.53], [7.979, 6.825, 7.095], [2.137, 2.184, 13.047], [4.768, 5.536, 10.489], [9.182, 8.668, 10.875], [10.348, 5.186, 8.331], [2.654, 2.126, 9.764], [8.255, 7.743, 10.008], [9.706, 1.882, 8.051], [1.2, 2.512, 10.39], [4.326, 9.065, 11.026], [8.572, 6.133, 10.431], [5.014, 4.557, 7.846], [2.93, 0.876, 12.435], [10.426, 5.354, 6.715], [1.465, 5.712, 6.263], [1.241, 6.227, 12.126], [2.102, 9.19, 9.57], [2.702, 5.34, 8.541], [0.629, 5.597, 10.765], [10.083, 3.88, 6.159], [9.367, 3.715, 10.277], [9.359, 0.531, 8.886], [7.016, 2.098, 6.036], [4.957, 0.007, 6.137], [5.346, 5.989, 5.587], [6.513, 0.741, 8.506], [1.21, 9.049, 8.169], [5.143, 7.518, 6.197], [9.977, 2.309, 6.505], [6.623, 4.233, 12.029], [9.9, 2.527, 12.512], [2.261, 7.416, 11.62], [9.336, 6.486, 6.22], [7.905, 10.429, 8.524], [3.427, 1.273, 10.927], [2.366, 6.455, 7.414], [0.948, 1.643, 6.17], [4.209, 0.594, 13.361], [5.978, 0.569, 10.042], [7.331, 5.355, 7.285], [6.587, 10.107, 12.231], [8.602, 1.874, 5.696], [3.674, 3.346, 9.562], [1.222, 7.476, 7.959], [6.362, 3.542, 5.636], [3.753, 7.246, 7.06], [2.174, 0.802, 6.85], [5.186, 4.913, 11.987], [5.979, 4.816, 6.566], [10.334, 9.829, 8.445], [5.356, 10.391, 7.735], [4.13, 4.898, 9.162], [1.809, 9.721, 6.822], [4.856, 5.945, 13.186], [2.888, 3.638, 13.274], [3.577, 0.885, 6.029], [9.474, 1.053, 10.424], [4.193, 3.59, 12.274], [5.897, 9.528, 10.908], [8.545, 7.534, 8.415], [7.666, 5.648, 21.764], [7.375, 7.068, 17.939], [2.414, 6.767, 22.061], [2.399, 7.097, 20.016], [3.931, 2.699, 17.354], [9.416, 1.515, 22.062], [2.475, 1.972, 19.896], [7.664, 8.174, 21.572], [9.518, 1.545, 19.973], [4.164, 4.183, 23.161], [4.156, 2.926, 21.578], [5.915, 8.139, 23.524], [2.414, 1.518, 22.062], [2.306, 9.496, 19.066], [5.916, 6.765, 22.056], [4.164, 9.432, 23.159], [2.417, 5.333, 23.591], [9.204, 0.748, 15.067], [3.485, 3.71, 14.782], [0.661, 8.173, 21.575], [0.38, 8.382, 19.465], [2.209, 3.494, 16.493], [4.227, 2.837, 19.333], [5.918, 5.331, 23.585], [0.662, 2.924, 21.58], [5.846, 9.46, 19.298], [7.845, 2.41, 19.124], [5.916, 1.516, 22.061], [9.415, 2.888, 23.533], [2.412, 8.14, 23.53], [5.914, 0.08, 23.588], [2.416, 0.082, 23.589], [4.164, 0.401, 21.769], [7.664, 2.924, 21.577], [6.641, 3.947, 18.225], [7.38, 7.518, 15.715], [7.535, 8.396, 19.485], [0.54, 2.768, 19.362], [4.106, 8.56, 19.52], [9.443, 6.956, 19.947], [0.781, 7.176, 17.86], [0.664, 9.429, 23.16], [7.665, 9.428, 23.158], [9.416, 0.078, 23.589], [4.085, 4.835, 19.061], [2.631, 5.587, 16.295], [5.878, 6.929, 19.994], [9.606, 2.599, 14.472], [1.458, 4.362, 18.329], [7.665, 0.399, 21.771], [4.174, 6.444, 14.992], [5.765, 5.791, 18.28], [9.414, 8.137, 23.527], [2.476, 6.086, 18.302], [9.215, 9.42, 19.327], [7.666, 4.182, 23.157], [5.927, 1.872, 19.859], [9.414, 5.331, 23.587], [7.697, 7.548, 13.79], [0.665, 4.18, 23.164], [10.421, 9.987, 17.019], [5.914, 2.891, 23.529], [5.299, 8.097, 15.28], [0.665, 0.397, 21.77], [0.667, 5.646, 21.771], [2.414, 2.89, 23.534], [9.417, 6.765, 22.058], [4.156, 8.176, 21.575], [9.324, 3.781, 18.909], [4.164, 5.65, 21.77], [0.6, 3.574, 15.298], [2.774, 7.811, 14.627], [6.048, 3.405, 16.005], [9.36, 5.765, 17.969], [8.602, 9.331, 12.859], [1.749, 0.127, 17.44], [7.97, 3.565, 14.675], [4.168, 7.264, 17.966], [0.684, 6.933, 15.341], [8.356, 5.569, 13.058], [3.913, 9.475, 14.72], [9.032, 6.413, 15.86], [5.742, 5.659, 16.198], [3.063, 10.435, 16.098], [2.108, 9.978, 12.183], [1.099, 2.007, 17.554], [7.94, 9.329, 16.32], [5.841, 1.873, 11.996], [0.094, 6.635, 13.161]]}, "structure_after_r2SCAN": {"cell_angstrom": [10.5, 10.5, 29.0], "elements": "O O O O Si O O Si Si Si O O Si O O O O Si Si O O O O O Si Si O Si O O O O O Si Si Si O Si Si Si Si O O O O O O Si O O O O O O O O O O Si Si Si O O Si O O Si O O O Si O O O Hf O O Hf O O O Hf O O Hf O Hf Hf O O O O Hf Hf Hf O O O Hf Hf O O O O O O O Hf Hf Hf Hf O O Hf Hf O O O O Hf O O Hf Hf O Hf O Hf O O O Hf O O O O O O Hf O O O O O Ca Ca Ca Sc O O Ca Ca Sc O O O O O O Ca O", "tags": "01001011111001110110111010011010100000000111001001101010000100000110111021211212122221222112111221122222221111111222111112112112121212122222121111111111111111111", "positions_angstrom": [[6.782, 2.084, 7.649], [6.824, 8.361, 10.273], [2.41, 1.189, 8.446], [6.141, 0.869, 5.409], [2.846, 8.916, 10.989], [6.708, 7.78, 6.677], [8.343, 1.229, 17.119], [10.185, 2.399, 10.969], [9.924, 5.232, 9.895], [9.25, -0.065, 16.587], [2.256, 4.946, 12.62], [4.824, 8.987, 5.53], [7.979, 6.825, 7.095], [2.28, 2.214, 12.871], [4.899, 5.527, 10.416], [9.381, 8.714, 10.761], [10.348, 5.186, 8.331], [2.663, 2.113, 9.756], [8.364, 7.791, 10.005], [9.706, 1.882, 8.051], [1.201, 2.446, 10.402], [4.477, 9.134, 11.001], [8.704, 6.194, 10.456], [5.014, 4.557, 7.846], [3.113, 0.897, 12.347], [10.426, 5.354, 6.715], [1.465, 5.712, 6.263], [1.463, 6.246, 11.961], [2.166, 9.214, 9.541], [2.702, 5.34, 8.541], [0.789, 5.653, 10.623], [10.083, 3.88, 6.159], [9.476, 3.767, 10.469], [9.359, 0.531, 8.886], [7.016, 2.098, 6.036], [4.957, 0.007, 6.137], [5.346, 5.989, 5.587], [6.513, 0.741, 8.506], [1.21, 9.049, 8.169], [5.143, 7.518, 6.197], [9.977, 2.309, 6.505], [6.867, 4.521, 12.101], [9.867, 2.197, 12.56], [2.503, 7.411, 11.484], [9.336, 6.486, 6.22], [7.905, 10.429, 8.524], [3.487, 1.216, 10.812], [2.366, 6.455, 7.414], [0.948, 1.643, 6.17], [4.379, 0.713, 13.313], [6.058, 0.655, 10.064], [7.331, 5.355, 7.285], [6.769, 10.226, 12.235], [8.602, 1.874, 5.696], [3.618, 3.384, 9.594], [1.222, 7.476, 7.959], [6.362, 3.542, 5.636], [3.753, 7.246, 7.06], [2.174, 0.802, 6.85], [5.368, 5.014, 11.936], [5.979, 4.816, 6.566], [10.334, 9.829, 8.445], [5.356, 10.391, 7.735], [4.13, 4.898, 9.162], [1.809, 9.721, 6.822], [4.835, 6.068, 13.04], [3.073, 3.636, 13.079], [3.577, 0.885, 6.029], [9.429, 1.052, 10.417], [4.49, 3.593, 12.245], [6.038, 9.651, 10.931], [8.545, 7.534, 8.415], [7.601, 5.665, 21.299], [7.352, 6.84, 17.531], [2.35, 6.784, 21.595], [2.37, 7.1, 19.563], [3.542, 2.466, 17.048], [9.352, 1.533, 21.596], [2.361, 1.916, 19.387], [7.599, 8.191, 21.106], [9.448, 1.578, 19.541], [4.1, 4.201, 22.695], [4.091, 2.944, 21.112], [5.85, 8.157, 23.058], [2.349, 1.536, 21.597], [2.41, 9.537, 18.825], [5.852, 6.783, 21.59], [4.099, 9.45, 22.693], [2.352, 5.35, 23.125], [9.566, 0.338, 14.967], [3.484, 3.672, 14.64], [0.597, 8.191, 21.109], [0.356, 8.572, 18.958], [1.933, 3.561, 16.115], [4.196, 2.832, 18.922], [5.853, 5.349, 23.119], [0.598, 2.942, 21.114], [5.864, 9.39, 18.749], [7.728, 2.333, 18.732], [5.851, 1.533, 21.595], [9.351, 2.906, 23.067], [2.347, 8.158, 23.065], [5.85, 0.097, 23.122], [2.351, 0.099, 23.123], [4.099, 0.418, 21.303], [7.599, 2.941, 21.111], [6.244, 3.687, 17.871], [7.469, 7.583, 15.437], [7.563, 8.326, 18.997], [0.383, 2.854, 18.948], [4.157, 8.49, 19.048], [9.402, 7.039, 19.448], [0.732, 7.258, 17.426], [0.6, 9.446, 22.694], [7.601, 9.446, 22.692], [9.351, 0.096, 23.123], [3.911, 4.785, 18.584], [2.426, 5.621, 15.86], [5.77, 6.901, 19.524], [9.366, 2.265, 14.474], [1.2, 4.474, 17.912], [7.601, 0.416, 21.305], [4.16, 6.506, 14.845], [5.684, 5.678, 17.852], [9.349, 8.154, 23.061], [2.381, 6.113, 17.884], [9.105, 9.51, 19.059], [7.602, 4.199, 22.692], [5.83, 1.738, 19.453], [9.349, 5.348, 23.121], [7.984, 7.91, 13.596], [0.601, 4.198, 22.698], [10.726, 10.032, 17.241], [5.849, 2.909, 23.063], [5.452, 8.092, 15.062], [0.601, 0.415, 21.304], [0.602, 5.663, 21.305], [2.349, 2.908, 23.068], [9.352, 6.782, 21.592], [4.092, 8.193, 21.109], [9.092, 3.786, 18.465], [4.099, 5.667, 21.304], [0.281, 3.526, 15.016], [2.854, 7.955, 14.464], [5.542, 3.161, 15.625], [9.428, 5.741, 17.533], [8.906, 9.647, 12.653], [2.148, 0.51, 17.459], [7.467, 2.611, 14.393], [4.122, 7.165, 17.431], [0.743, 7.239, 15.091], [8.675, 5.887, 12.972], [4.071, 9.525, 14.574], [8.94, 6.204, 15.356], [5.646, 5.464, 15.846], [3.288, 10.325, 16.079], [2.304, 9.967, 12.192], [0.85, 2.084, 17.144], [8.3, 9.1, 16.469], [6.344, 2.022, 12.341], [0.338, 6.715, 12.986]]}, "run_times": ["melt and quench of 2 cells with the learned potential PET-MAD, 64 runs (161 atoms): 2,062 to 7,058 s each on 4 vCPUs (AMD EPYC, Intel Xeon).", "r²SCAN relaxation, 128 runs (161 atoms): 92 to 856 s each on 16 vCPUs (AMD EPYC, Intel Xeon).", "HSE06 single point, 4 runs (161 atoms): 427 to 442 s each on 16 vCPUs (AMD EPYC)."]}